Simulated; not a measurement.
{"formula": "SiC", "space_group": "F-43m", "property": "a dopant's or impurity's charge states, levels and formation energy", "of": {"defect": "B on Si's site"}, "series": ["Guests on Si's site in SiC (F-43m)", "B on Si's site in different crystals"], "results": {"r²SCAN": {"method": {"name": "r²SCAN supercell at one k-point, searched from several starting structures in PBEsol, corrected for its size, and set against HSE06's band edges, with the energies of the states that are stable or nearly so from a larger supercell of 144 atoms", "program": "VASP 6.6.1 for the supercells and the alignment of the band edges, and our DFT code for the host's permittivities, gap in HSE06 and competing phases, with our own scripts for the search, the relaxations and the size correction", "known_error": "As it's run here, 23 levels of single acceptors were 0.20 eV from measured ones on average, or 48% of their mean depth, and mostly too deep. It gave no value for 1 more, which may be the harder ones. The tests of the method as it's run here weren't blind: the calculation, and our rules for which values count, were refined after results on those cases had been seen, though nothing was fitted to them. With earlier builds and no larger supercell, a blind test missed our pass mark on 15 acceptors, whose depths were 0.20 eV from measured ones on average (75% of the mean depth), and mostly too large. Localised holes have come out as much as 0.8 eV too deep, which for Zn in Ga₂O₃ was 108% of the measured depth. Formation energies were checked only for 8 interstitial 3d metals in Si, and were 0.43 eV (16%) from measured ones on average, and mostly too low.", "formation_energies": "They are VASP's, all shifted by under 0.01 eV, which is our DFT code's difference from it on single points at a charge of −1, each with its own elements. That is because VASP's PAW files here are lighter."}, "values": {"host_band_gap_in_HSE06_eV": 2.23, "stable_charges": [0, -1], "further_charges_may_be_stable": true, "transition_levels": [{"charges": "0/-1", "rests_on": "the carrier's orbital in the distorted cell without it, which avoids self-interaction", "above_valence_band_eV": 0.47, "below_conduction_band_eV": 1.76}], "formation_energy_with_fermi_level_at_valence_band_top_eV": {"0": 2.56, "-1": 3.03}, "formation_energy_with_fermi_level_in_mid_gap_eV": 1.92, "growth_for_these_energies": {"favours_the_defect": "most", "chemical_potentials_from_elements_at_0_K_eV": {"B": -0.16, "Si": -0.59}, "in_equilibrium_with": ["elemental C", "solid B₄C from the Materials Project"]}, "unpaired_electrons": {"0": 1, "-1": 0}}, "bader_charges": {"method": "Bader's partition of r²SCAN's density in our DFT code, on VASP's structures and spins, in units of e. They are usually much smaller than formal charges.", "by_the_cell's_charge": {"−1": {"guest": 1.77, "atom_that_it_replaces": 2.89, "nearest_neighbours": [{"element": "C", "count": 4, "mean_charge": -2.73, "in_the_perfect_crystal": -2.89}]}}}, "second_code": {"method": "Our DFT code repeated the stable states in r²SCAN as single points on VASP's structures and spins, with its own PAW files and its own energies of the elements. It then searched each for a lower electronic state, with the spin free and the atoms held. The structures, the band edges, any change in a larger supercell and any hydrogen-like estimate are taken from the first calculation, so those aren't checked. For a localised carrier only the closed shell at its structure was repeated, since its energy is taken from that.", "levels_above_valence_band": {"(0/−1)": {"VASP_eV": 0.47, "dft_eV": 0.46, "difference_as_percent_of_the_gap": -0.3}}, "formation_energy_from_the_elements_in_mid_gap": {"VASP_eV": 2.35, "dft_eV": 2.35, "difference_as_percent": -0.1}, "search_by_charge": {"−1": "It found no state more than 0.05 eV lower."}}}, "HSE06": {"method": {"name": "HSE06 supercell at one k-point, with the atoms relaxed from where r²SCAN left them after a search in PBEsol, and corrected for its size, with r²SCAN's changes of energy in a larger supercell of 144 atoms", "program": "Our DFT code, after the semilocal runs in VASP 6.6.1, with our own scripts for the search, the relaxations and the size correction", "known_error": "As it's run here, 22 levels of single acceptors were 0.12 eV from measured ones on average, or 29% of their mean depth. It gave no value for 2 more, which may be the harder ones. The tests of the method as it's run here weren't blind: the calculation, and our rules for which values count, were refined after results on those cases had been seen, though nothing was fitted to them. It usually binds a localised hole less deeply than the study in r²SCAN does."}, "values": {"host_band_gap_eV": 2.23, "stable_charges": [0, -1], "further_charges_may_be_stable": true, "transition_levels": [{"charges": "0/-1", "above_valence_band_eV": 0.35, "below_conduction_band_eV": 1.88}], "capture_of_a_carrier": {"charge_before": 0, "captures": "electron", "zero_phonon_line_eV": 1.88, "mean_phonon_energy_meV": 61}}}, "DD-RSH-CAM": {"method": {"name": "DD-RSH-CAM supercell at one k-point, with the atoms relaxed from where r²SCAN left them after a search in PBEsol, and from its own state with a further hole, and corrected for its size, with r²SCAN's changes of energy in a larger supercell of 144 atoms", "program": "Our DFT code, after the semilocal runs in VASP 6.6.1, with our own scripts for the search, the relaxations and the size correction", "known_error": "As it's run here, 20 levels of single acceptors were 0.53 eV from measured ones on average, or 122% of their mean depth, and mostly too deep. We count that as a miss. It gave no value for 4 more, which may be the harder ones. The tests of the method as it's run here weren't blind: the calculation, and our rules for which values count, were refined after results on those cases had been seen, though nothing was fitted to them. Localised holes have come out over 1 eV too deep, which for Li in MgO is over 150% of the measured depth."}, "values": {"host_band_gap_eV": 2.44, "stable_charges": [0, -1], "further_charges_may_be_stable": true, "transition_levels": [{"charges": "0/-1", "above_valence_band_eV": 0.55, "below_conduction_band_eV": 1.9}]}}}, "formation_energy_from_the_elements_in_mid_gap": {"about": "The guest comes from its element at 0 K, and any atom that it replaces returns to its own, so no compound limits their chemical potentials. The Fermi level is in the middle of HSE06's gap, and each method has its own lowest charge there. The elements have r²SCAN's structures and magnetic orders in each method, but for weak moments and moves worth under 0.05 eV, and any change that r²SCAN found in a larger supercell is added in each, unless the notes on HSE06 say otherwise. Unless it's noted otherwise, the r²SCAN and rev-vdW-DF2 values are VASP's, shifted by our DFT code's difference from it on single points in r²SCAN. The HSE06 value comes from the same code and supercells as its levels, with no dispersion forces. The rev-vdW-DF2 value comes from single points in VASP on r²SCAN's structures and spins, at each charge within 0.5 eV of the lowest in r²SCAN. HSE06's and rev-vdW-DF2's formation energies haven't been checked against measurements.", "r²SCAN": {"program": "VASP, shifted towards our DFT code", "charge": -1, "energy_eV": 2.35}, "HSE06": {"program": "our DFT code", "charge": -1, "energy_eV": 2.33, "by_charge_with_fermi_level_at_valence_band_top_eV": {"0": 3.1, "−1": 3.45}}, "rev-vdW-DF2": {"program": "VASP, shifted towards our DFT code", "charge": -1, "energy_eV": 1.99}, "agreement": {"on_the_sign": "they agree", "spread_eV": 0.36, "spread_as_percent_of_the_mean_size": 16}}, "explaining_quantities": {"about": "These are for the first supercell, and the charges that came out stable, except those whose energy is only an estimate. Each functional relaxes from the last one's structure, and stops once it's predicted to gain under 8 meV more (16 in r²SCAN, after its first step), so distances may be a few hundredths of an Å off its own minimum, or still the last one's. One k-point can split bonds that should be equal, by as much as 6% for a soft centre in a narrow gap, and so a splitting of that size doesn't show a real distortion. A guest's move off its site may be false too. Orbitals are Kohn–Sham ones at the supercell's one k-point, which misses the band edges, and count from that functional's own valence-band top with no correction for the cell's charge, so they aren't transition levels. The nearest atoms needn't all be bonded.", "host_band_edges_on_r²SCAN's_structure_with_the_mean_potentials_aligned": {"r²SCAN": {"valence_band_top_eV": 0.0, "conduction_band_bottom_eV": 1.72}, "HSE06": {"valence_band_top_eV": -0.49, "conduction_band_bottom_eV": 1.74}}, "host_static_permittivity_in_r²SCAN_principal_values": [9.9, 9.9, 9.9], "r²SCAN": {"moments_and_shares": "within VASP's atomic spheres", "nearest_atoms_of_the_replaced_atom_Å": {"C": [1.89, 1.89, 1.89, 1.89]}, "by_charge": {"0": {"nearest_atoms_Å": {"C": [1.67, 1.68, 1.68, 2.27]}, "guest_off_its_site_Å": 0.28, "largest_move_of_a_host_atom_Å": 0.14, "percent_of_the_trapped_carrier_on_the_guest": 6}, "-1": {"no_atom_moved_in_this_functional": true, "nearest_atoms_Å": {"C": [1.75, 1.75, 1.76, 1.76]}, "guest_off_its_site_Å": 0.0, "largest_move_of_a_host_atom_Å": 0.13, "the_cell's_moment_μB": 0, "highest_filled_orbital": {"eV": 0.08, "percent_on_the_guest": 2}, "lowest_empty_orbital": {"eV": 2.53, "percent_on_the_guest": 1}}}}, "HSE06": {"moments_and_shares": "Hirshfeld's and Voronoi's, in our DFT code", "nearest_atoms_of_the_replaced_atom_Å": {"C": [1.89, 1.89, 1.89, 1.89]}, "by_charge": {"0": {"nearest_atoms_Å": {"C": [1.67, 1.67, 1.67, 2.28]}, "guest_off_its_site_Å": 0.3, "largest_move_of_a_host_atom_Å": 0.14, "the_cell's_moment_μB": 1, "moment_on_the_guest_μB": 0.05, "highest_filled_orbital": {"eV": 0.0, "percent_on_the_guest": 1}, "lowest_empty_orbital": {"eV": 1.27, "percent_on_the_guest": 9}}, "-1": {"no_atom_moved_in_this_functional": true, "nearest_atoms_Å": {"C": [1.75, 1.75, 1.76, 1.76]}, "guest_off_its_site_Å": 0.0, "largest_move_of_a_host_atom_Å": 0.13, "the_cell's_moment_μB": 0, "highest_filled_orbital": {"eV": 0.06, "percent_on_the_guest": 2}, "lowest_empty_orbital": {"eV": 3.06, "percent_on_the_guest": 1}}}}, "DD-RSH-CAM": {"moments_and_shares": "Hirshfeld's and Voronoi's, in our DFT code", "nearest_atoms_of_the_replaced_atom_Å": {"C": [1.89, 1.89, 1.89, 1.89]}, "by_charge": {"0": {"nearest_atoms_Å": {"C": [1.67, 1.67, 1.67, 2.29]}, "guest_off_its_site_Å": 0.3, "largest_move_of_a_host_atom_Å": 0.14, "the_cell's_moment_μB": 1, "moment_on_the_guest_μB": 0.04, "highest_filled_orbital": {"eV": 0.0, "percent_on_the_guest": 1}, "lowest_empty_orbital": {"eV": 1.62, "percent_on_the_guest": 9}}, "-1": {"no_atom_moved_in_this_functional": true, "nearest_atoms_Å": {"C": [1.75, 1.75, 1.76, 1.76]}, "guest_off_its_site_Å": 0.0, "largest_move_of_a_host_atom_Å": 0.13, "the_cell's_moment_μB": 0, "highest_filled_orbital": {"eV": 0.06, "percent_on_the_guest": 2}, "lowest_empty_orbital": {"eV": 3.3, "percent_on_the_guest": 1}}}}}, "structure": {"host": {"relaxed_in": "r²SCAN", "relaxed_by": "our DFT code", "cell": {"a": 4.357}, "sites": [["Si", "4a", 0, 0, 0], ["C", "4c", 0.25, 0.25, 0.25]], "starting_structure": "a measured one from the Crystallography Open Database"}, "defect_in_r²SCAN": {"supercell_vectors_Å": [[0.0, -4.357, 8.713], [8.713, 0.0, 4.357], [-4.357, 8.713, 0.0]], "the_16_nearest_atoms_from_the_guest_by_charge_Å": {"0": [["C", 0.85, 1.16, 0.85], ["C", -1.16, -0.86, 0.85], ["C", 0.85, -0.86, -1.16], ["C", -1.31, 1.31, -1.31], ["Si", 2.0, 0.15, 2.0], ["Si", 2.0, -2.0, -0.16], ["Si", -0.15, -2.0, 2.0], ["Si", -0.17, 2.3, 1.99], ["Si", 1.99, 0.17, -2.3], ["Si", -2.31, 0.16, 1.99], ["Si", 1.99, 2.3, -0.17], ["Si", -2.3, -1.99, -0.17], ["Si", -0.17, -1.99, -2.31], ["Si", -2.33, 0.15, -2.34], ["Si", -2.34, 2.33, -0.15], ["Si", -0.15, 2.34, -2.33]], "-1": [["C", 1.01, 1.01, 1.01], ["C", -1.01, 1.01, -1.01], ["C", -1.01, -1.02, 1.01], ["C", 1.01, -1.02, -1.02], ["Si", -2.14, 2.14, -0.01], ["Si", 2.14, 0.0, 2.14], ["Si", 0.0, 2.14, 2.14], ["Si", -0.01, 2.14, -2.14], ["Si", -2.14, -0.01, 2.14], ["Si", 2.14, 2.14, 0.01], ["Si", -2.14, 0.0, -2.14], ["Si", -0.01, -2.15, 2.14], ["Si", 2.15, -0.01, -2.14], ["Si", 2.14, -2.14, -0.01], ["Si", -2.14, -2.15, 0.0], ["Si", 0.01, -2.15, -2.14]]}}}, "notes": {"on all the methods": ["Charges from +1 to −1 were calculated, in a supercell of 72 atoms whose images lie 9.7 Å apart. There, at one mean-value k-point, away from Γ, VASP relaxed twelve defect structures with PBEsol, and then, with r²SCAN, the best at each charge that the defect held. A relaxation stops, often at its first step in the second functional, once it is predicted to gain under 4 meV more in the first or 8 meV in the second (16 after its first step), and that gain is counted. One that runs out of steps may have up to 50 meV left. The size correction (after Kumagai and Oba) uses a static permittivity of 9.9. Of the structures in PBEsol, 4 began from random distortions, at a charge of −1. Where PBEsol left other forms near the best there, the lowest few were relaxed in r²SCAN too. That stage found no clearly lower state that is counted.", "Only the nearest neighbours are listed, so longer bonds may be left out.", "Every value leaves out spin–orbit coupling, which in r²SCAN hardly changes the host's gap.", "The host was relaxed with its symmetry kept. On a coarser k-mesh that both codes took, VASP's gap with the supercell's PAW files differs from our DFT code's in HSE06 by +0.004 eV (+0.2%), and in DD-RSH-CAM by +0.025 eV (+1.0%).", "DD-RSH-CAM's share of exact exchange comes from the electronic permittivity in r²SCAN, and wasn't made self-consistent. Fitted to the screening in the random-phase approximation on r²SCAN's bands, its inverse range is 1.45 Å⁻¹.", "The search can still miss a lower structure. In 91 settled defects of a random sample, twelve further random starting structures at each charge that they held lowered the least energy at some Fermi level by over 0.1 eV in 11, in r²SCAN's first supercell. The median of those falls was 0.4 eV (17% of the gap), and the largest 1.9 eV. Counting unstable charges too, 27 of 424 states fell by over 0.1 eV. This record's values include no such further random structures.", "To scale any error here, 0.1 eV is 4.5% of this crystal's gap in HSE06. The tests and other runs of ours that the methods' notes cite mostly used earlier builds of the programs."], "on r²SCAN": ["Aligned by the mean electrostatic potential, HSE06's valence-band top lies 0.49 eV below r²SCAN's, and its conduction-band bottom 0.01 eV above r²SCAN's, whose gap is 1.72 eV with the supercell's settings. Unless it is said below, a deep level stays put while those edges move, so its depth changes by that edge's shift.", "With r²SCAN, VASP also relaxed the states that are stable or nearly so in a larger supercell, of 144 atoms whose images lie 12.7 Å apart, and corrected them likewise. That changed their energies by +0.03 eV at 0 with the hole trapped and −0.01 eV at −1. The results include those changes, while the structures and the relaxation that follows a capture are the first cell's. Any other charge takes the change of the nearest one that was repeated without a trapped carrier. Counting from the valence-band top, the first cell alone gave (0/−1) at 0.52 eV.", "At the level (0/−1) the hole is localised on a single C (one with 1 B and 3 Si neighbours), though it is at the point of spreading. Its energy is taken from the orbital that it empties, in the distorted cell with that orbital filled, since r²SCAN would spread it out, and moves with the valence-band top from r²SCAN to HSE06. It isn't known whether the defect can turn positive, since no starting structure put a second hole into the first one's distortion.", "At a charge of −1, it has 4 C at 1.76 Å, where Si had 4 C at 1.89 Å. At a charge of 0 the defect has the localised hole. 35% of its orbital is on one C, with 6% on one B nearby. The C's bond to B, of 1.75 Å, lengthens by 0.51 Å, and its 3 bonds to Si, of 1.89 Å, shorten by 0.03 Å. The C moves 0.28 Å relative to those neighbours.", "The following capture's numbers are only for information, and aren't settled, since the carrier is loosely trapped, and in an earlier test in GaN such a one's emission came out 0.8 eV too low, or 23% of its gap. At a charge of 0 the defect can capture an electron from the conduction-band bottom, which frees 1.76 eV. The atoms then move, by 1.4 amu^½ Å in mass-weighted distance, and give 0.79 eV to phonons, so the emission peaks at 0.96 eV. Of that relaxation, 0.11 eV is the correction for the cell's size, mostly for the ions' polarisation beyond it. The motion and its forces are only those within the cell. By the forces that set off that motion, the phonons' mean energy is 59 meV, and so the Huang–Rhys factor is 14. That makes the band 0.51 eV wide at half its height in the cold, and 0.56 eV at 300 K. The two states' parabolas cross 0.29 eV up, which is the classical barrier to capture without light. Any error in HSE06's gap passes into these energies.", "In GaN, two holes that spread as far over their neighbours as this one still came out about 0.2 eV too deep, or 6% of its gap, in the larger supercell.", "The chemical potentials rest on energies at 0 K in r²SCAN, by our DFT code, of the elements, the host and any competing phases, each relaxed within its symmetry and searched for lower magnetic states in small cells. Those phases were picked from lists of known and predicted crystals by earlier calculations and learned potentials' estimates, so one may have been missed. Unmeasured cells that seem to be only the host with a little of the guest weren't counted."], "on HSE06": ["Our DFT code then relaxed the perfect cell and two of the defect's structures in HSE06, on the same lattice. The perfect cell's atoms hardly moved. The valence-band top is the perfect cell's highest level, moved by HSE06's step from its k-point to the true top, and the gap of 2.2 eV is HSE06's by our DFT code.", "At each structure's end our DFT code searched for a lower electronic state, with the net spin free. The atoms were held in that search, so it can miss a state that is lower only once they have moved. For the states that count it found none more than 0.03 eV lower.", "With r²SCAN, VASP also relaxed the states that are stable or nearly so in a larger supercell, of 144 atoms whose images lie 12.7 Å apart, and corrected them likewise. That changed their energies by +0.03 eV at 0 and −0.01 eV at −1. HSE06 wasn't run in that cell, and its energies at those charges are given the same changes. Any other charge takes the change of the nearest one that was repeated without a trapped carrier. Where its own hole is spread and not trapped, that state takes the change of the one without it.", "As the Fermi level rises through the gap, the defect's charge goes from 0 to −1. (0/−1) lies 0.35 eV above the valence-band top and 1.88 eV below the conduction-band bottom. No positive state was found to be stable in the gap (but no starting structure put a second hole into the first one's distortion).", "Counting from the valence-band top, the study from r²SCAN's energies, in the same gap, has (0/−1) at 0.47 eV. That study's energy at a charge of 0 isn't plain r²SCAN's, whose self-interaction tends to spread a carrier. The trapped hole's energy is taken from its orbital, as calculated in the same structure without that carrier.", "At a charge of −1, it has 4 C at 1.76 Å, where Si had 4 C at 1.89 Å. At a charge of 0, with one unpaired electron and 41% of the atoms' spin on one C, it has 3 C at 1.67 Å, where Si had 4 C at 1.89 Å (of which 1 C is now 2.28 Å away), and lies 0.3 Å off the site.", "The defect's own relaxation in HSE06 gained 0.01 eV at 0 and 0.00 eV at −1. With self-interaction taken out, the study in r²SCAN traps a hole 0.47 eV from the valence-band top, at a charge of 0. Methods can differ by half an eV or more on such a carrier, even on one structure.", "At a charge of 0 the defect can capture an electron from the conduction-band bottom, which frees 1.88 eV. The atoms then move, by 1.5 amu^½ Å in mass-weighted distance, and give 0.94 eV to phonons, so the emission peaks at 0.94 eV. Of that relaxation, 0.12 eV is the correction for the cell's size, mostly for the ions' polarisation beyond it. The motion and its forces are only those within the cell. By the forces that set off that motion, the phonons' mean energy is 61 meV, and so the Huang–Rhys factor is 15. That makes the band 0.56 eV wide at half its height in the cold, and 0.62 eV at 300 K. The two states' parabolas cross 0.24 eV up, which is the classical barrier to capture without light. Any error in HSE06's gap passes into these energies. Stiff modes rule the phonons' mean energy, so the Huang–Rhys factor is a lower bound. This hybrid's light, as it's calculated here, wasn't checked against measurement.", "The search can miss holes that are trapped on separate anions, and the hybrid was given a further start for them only where its notes say so, on one choice of atoms. So a state with several holes may lie lower than any here, by some tenths of an eV or more, which would move or add levels on the valence band's side."], "on DD-RSH-CAM": ["Our DFT code then relaxed the perfect cell and three of the defect's structures in DD-RSH-CAM, on the same lattice. The perfect cell's atoms hardly moved. The valence-band top is the perfect cell's highest level, moved by DD-RSH-CAM's step from its k-point to the true top, and the gap of 2.4 eV is DD-RSH-CAM's by our DFT code. DD-RSH-CAM's share of exact exchange falls from 100% at short range to 15% at long range, which is the inverse of the crystal's electronic permittivity, and is half way between at 0.3 Å.", "At each structure's end our DFT code searched for a lower electronic state, with the net spin free. The atoms were held in that search, so it can miss a state that is lower only once they have moved. For the states that count it found none more than 0.03 eV lower.", "At a charge of +1 the defect was also relaxed from this hybrid's state at a charge of 0, with a further hole put on another C nearby, which gave no clearly lower state with that hole trapped.", "With r²SCAN, VASP also relaxed the states that are stable or nearly so in a larger supercell, of 144 atoms whose images lie 12.7 Å apart, and corrected them likewise. That changed their energies by +0.03 eV at 0 and −0.01 eV at −1. DD-RSH-CAM wasn't run in that cell, and its energies at those charges are given the same changes. Any other charge takes the change of the nearest one that was repeated without a trapped carrier. Where its own hole is spread and not trapped, that state takes the change of the one without it.", "As the Fermi level rises through the gap, the defect's charge goes from 0 to −1. (0/−1) lies 0.55 eV above the valence-band top and 1.90 eV below the conduction-band bottom. No positive state was found to be stable in the gap.", "Counting from the valence-band top, the study from r²SCAN's energies, in HSE06's gap of 2.2 eV, has (0/−1) at 0.47 eV. That puts (0/−1) 1.76 eV below HSE06's conduction-band bottom. That study's energy at a charge of 0 isn't plain r²SCAN's, whose self-interaction tends to spread a carrier. The trapped hole's energy is taken from its orbital, as calculated in the same structure without that carrier.", "At a charge of −1, it has 4 C at 1.76 Å, where Si had 4 C at 1.89 Å. At a charge of 0, with one unpaired electron and 42% of the atoms' spin on one C, it has 3 C at 1.67 Å, where Si had 4 C at 1.89 Å (of which 1 C is now 2.29 Å away), and lies 0.3 Å off the site.", "The defect's own relaxation in DD-RSH-CAM gained 0.02 eV at 0 and 0.00 eV at −1. With self-interaction taken out, the study in r²SCAN traps a hole 0.47 eV from the valence-band top, at a charge of 0. Methods can differ by half an eV or more on such a carrier, even on one structure.", "At a charge of 0 the defect can capture an electron from the conduction-band bottom, which frees 1.90 eV. The atoms then move, by 1.5 amu^½ Å in mass-weighted distance, and give 0.94 eV to phonons, so the emission peaks at 0.95 eV. Of that relaxation, 0.12 eV is the correction for the cell's size, mostly for the ions' polarisation beyond it. The motion and its forces are only those within the cell. By the forces that set off that motion, the phonons' mean energy is 61 meV, and so the Huang–Rhys factor is 15. That makes the band 0.56 eV wide at half its height in the cold, and 0.62 eV at 300 K. The two states' parabolas cross 0.24 eV up, which is the classical barrier to capture without light. Any error in DD-RSH-CAM's gap passes into these energies. Stiff modes rule the phonons' mean energy, so the Huang–Rhys factor is a lower bound. This hybrid's light, as it's calculated here, wasn't checked against measurement.", "The search can miss holes that are trapped on separate anions, and the hybrid was given a further start for them only where its notes say so, on one choice of atoms. So a state with several holes may lie lower than any here, by some tenths of an eV or more, which would move or add levels on the valence band's side."]}, "run_times": ["HSE06 single point, with a search for lower states, in our DFT code, 2 runs (72 atoms): 85 to 105 s each on 8 vCPUs (AMD EPYC).", "HSE06 relaxation, with a search for lower states, in our DFT code, 2 runs (72 atoms): 11 to 14 s each on one H200.", "HSE06 band edges of the host in our DFT code (2 atoms): 5 s on 16 vCPUs (AMD EPYC).", "HSE06 relaxation, with a search for lower states, in our DFT code (72 atoms): 145 s on 8 vCPUs (AMD EPYC).", "DD-RSH-CAM single point, with a search for lower states, in our DFT code, 2 runs (72 atoms): 78 to 107 s each on 8 vCPUs (AMD EPYC, Intel Xeon).", "DD-RSH-CAM relaxation, with a search for lower states, in our DFT code, 2 runs (72 atoms): 13 to 17 s each on one H200.", "DD-RSH-CAM band edges of the host in our DFT code (2 atoms): 7 s on 16 vCPUs (AMD EPYC).", "DD-RSH-CAM relaxation, with a search for lower states, in our DFT code, 2 runs (72 atoms): 157 to 929 s each on 8 vCPUs (AMD EPYC, Intel Xeon).", "HSE06 single point of a reference in our DFT code, 2 runs (2 to 12 atoms): 7 to 14 s each on 8 vCPUs (AMD EPYC).", "r²SCAN single point, with a search for lower states, in our DFT code, 3 runs (72 atoms): 29 to 36 s each on 8 vCPUs (AMD EPYC, Intel Xeon).", "r²SCAN single point of a reference in our DFT code, 2 runs (2 to 12 atoms): 2 to 3 s each on 8 vCPUs (AMD EPYC)."]}